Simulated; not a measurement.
{"formula": "Zr5MnSb3", "space_group": "P-62m", "property": "vacancy", "of": {"defect": "Zr vacancy", "site": ["Zr", "3g", 0.7137, 0, 0.5], "charge": 0}, "method": {"name": "r²SCAN supercell, relaxed in a fixed cell", "program": "dft", "known_error": "In 25 pure metals the vacancy's energy was 0.3 eV from the measured one on average and up to 1.1 eV off; no alloy or metallic compound was checked, and of magnetic compounds only two oxides, whose O vacancies were 0.3 and 0.9 eV too high."}, "notes": ["It is in an antiferromagnetic supercell of 72 atoms that repeats every 10.5 Å.", "In the compound the chemical potential of Zr is at most its element's, and wherever it is lower, the vacancy costs less by as much.", "An element's sites are numbered in the order in which the structure lists them.", "The values leave out spin–orbit coupling.", "The remaining notes are on the crystal's structure and ground state.", "r²SCAN can give a metal moments that are too large, or that the real one lacks, and can choose the wrong order."], "values": {"formation_energy_with_its_atom_put_in_its_element_eV": 1.05, "the_same_with_no_atom_moved_eV": 1.99, "element_as": "ω-Zr (space group P6/mmm, lower in r²SCAN than its usual form)", "change_of_net_moment_muB": 0.0}, "structure": {"cell": {"a": 8.689, "c": 5.826}, "sites": [["Zr", "3f", 0.2555, 0, 0], ["Zr", "3g", 0.7137, 0, 0.5], ["Zr", "4h", "1/3", "2/3", 0.2518], ["Mn", "2e", 0, 0, 0.2854], ["Sb", "3f", 0.6093, 0, 0], ["Sb", "3g", 0.3725, 0, 0.5]], "relaxed_in": "r²SCAN", "starting_structure": "a calculated one from the Materials Cloud three-dimensional crystals database, as copied in the data set Massive Atomic Diversity"}, "ground_state": {"method": "r²SCAN", "program": "dft", "energy_above_hull_meV_per_atom": 56, "magnetic_order": "antiferromagnetic"}, "notes_on_the_results": {"notes": ["Of the sites that DFT relaxed, the cheapest is Zr2.", "Relaxing moves the nearest atoms: 2 Mn by 0.56 Å inwards; 5 Sb by up to 0.19 Å inwards. The distances that shorten by 0.4 Å or more, to under 3.6 Å, are 4 Mn–Sb from 3.47 to 3.05 Å and 2 Mn–Sb from 3.78 to 3.11 Å.", "A learned potential (PET-OMat) gave DFT its first guesses, and found no other low minimum by pushing the atoms around this vacancy. From the undistorted crystal, DFT reached the same energy. Also relaxed: another Zr2, at the same energy (its largest move is Mn's 0.64 Å and its shortest new contact is Mn–Sb at 3.06 Å); Zr1, 0.15 eV higher (its largest move is Mn's 0.69 Å and its shortest new contact is Mn–Mn at 2.69 Å); another Zr1, 0.15 eV higher (its largest move is Mn's 0.66 Å and its shortest new contact is Mn–Mn at 2.72 Å); Zr3, 0.58 eV higher. Part of that comparison is only on the relaxation's coarser k-points.", "The remaining notes are on the crystal's structure and ground state.", "The crystal's relaxation began in space group P6_3/mcm with 18 atoms in the primitive cell, and didn't keep that symmetry.", "Against the structure on which the magnetic orders were first compared, the lowest one's relaxation shifts atoms by up to 0.21 Å."]}, "run_times": {"this_property": ["The learned potential PET-OMat, relaxations of a supercell with a vacancy (71 atoms, 5 defect positions): 53 s on 16 vCPUs (Intel Xeon).", "r²SCAN relaxation in a fixed cell, 10 runs (15 k-points, spin-polarised): from 6.6 min (71 atoms, 7 steps) to 15 min (71 atoms, 11 steps) on 16 vCPUs (Intel Xeon), summing to 94 min.", "r²SCAN single point, 8 runs (spin-polarised): from 1.7 min (36 atoms, 30 k-points) to 21 min (71 atoms, 120 k-points) on 16 vCPUs (Intel Xeon), summing to 52 min.", "r²SCAN single point, 2 runs (71 atoms, 120 k-points, spin-polarised): 12 to 14 min each on 32 vCPUs (Intel Xeon).", "Together these used 53 vCPU-hours.", "Its runs, timed or not, include those on the perfect crystal, but not any shared ones behind its element's energy."]}}